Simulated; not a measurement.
{"step": "AlI* + H* → Al* + HI*", "face": "Al₃Ti(110)", "about": "Part of a network of reactions for the thermal atomic layer deposition of Al3Ti on itself. The slab was cut from the crystal at rev-vdW-DF2's lattice (a = 3.833, c = 8.610 Å), and is 8.1 Å thick, with its lowest 57% of atoms held and Al outermost. In rev-vdW-DF2 it had the lowest surface energy of 23 endings of 9 low-index faces that aren't polar, each in its smallest cell, at chemical potentials midway between those of the film's equilibria with its two neighbouring solids. In rev-vdW-DF2's tests of this slab with Cl, CO and an adatom, a finer k-mesh than the energies' moved an energy of adsorption by up to 0.03 eV (1.9%), a wider cell (where the site was the same) by 0.007 eV (0.5%), and more held layers by 0.07 eV (4.5%), where the percentages are of those energies' mean size.", "method": "Plane-wave PAW DFT in our DFT code. rev-vdW-DF2 made the structures and vibrations, from starts that learned potentials proposed, and r²SCAN+rVV10, optB88-vdW and RPBE are single points on those structures. optB88-vdW is close kin to rev-vdW-DF2, so their agreement shows little, and RPBE has no dispersion, so it binds large fragments too weakly. A star marks what is adsorbed. Each fragment is alone in its cell on a clean face, where a film that grows is crowded and rough. Energies are electronic, with no zero-point energy unless they say so. The slab is Al66Ti18, with its lowest 48 atoms held, in a cell of 1.40 nm² by 25 Å, with a dipole correction. Its k-mesh is 2×2 shifted for structures and 3×3 shifted for energies, which are extrapolated from a Gaussian smearing of 0.2 eV. Each energy had a search for lower electronic states. rev-vdW-DF2's also tested for a magnet, and the other methods have spin only where it found one. Wavenumbers are with the slab held still, so by the reduced mass the stretch of a bond to one of its atoms is too low, by up to about half where that atom is much the lighter. Reactants and products are each at their lowest found, and apart, from runs that aren't among those timed here. Atoms count as bonded within 1.22 times the sum of their covalent radii plus 0.1 Å, and hollows of different stacking aren't told apart.", "search": "The learned potential PET-MAD began 36 scans and 80 guesses with the bonds half made, and refined the lowest. DFT tried 1 of the lowest paths, and a lower one may exist. Moves between sites and conformers are taken to be faster than the step. One calculator jumped between all these structures, which is the likely cause of any warning on its trajectory's energy.", "known_errors": ["Against 15 barriers of small molecules on Ru, Rh, Ir and NiAl, derived from measurements (three are those of functionals that match molecular beams, one of them RPBE), the mean absolute error was 0.41 eV (46% of the mean size) in rev-vdW-DF2, 0.50 (55%) in r²SCAN+rVV10, 0.35 (39%) in optB88-vdW and 0.16 (18%) in RPBE. On average rev-vdW-DF2 put the 7 from the gas 0.56 eV (77%) too low, the 5 splittings on the surface 0.29 eV (31%) too low and the 3 recombinations 0.28 eV (22%) too high. In rev-vdW-DF2, 29 differences between them of over 0.2 eV (0.87 on average) were 58% off, and 86% had the right sign. So rev-vdW-DF2 missed our pass mark (0.2 eV and 25%, with differences under 50% off and 85% right in sign). RPBE met it. Trends between faces are barely tested. No measured case had a halogen, a precursor or a large ligand, or was on Mo or a silicide.", "In all 26 whole reactions that were checked against tabulated enthalpies (of metal halides, carbonyls and RuO₄), all four methods put the way from the gaseous precursor to the film too far uphill, by a mean 1.6 to 1.9 eV a molecule (47% to 57% of the mean size). Their spread doesn't show this error, and how it's shared among the steps is unknown.", "A random 162 steps were searched again on PET-MAD alone, about three times as hard and from another seed. In rev-vdW-DF2 its top was over 0.1 eV lower (about 14% of a typical barrier) in 24, and that much higher in 11. Only 10 of the lower ones were converged saddles that lead to the products, and those were at most 0.5 eV lower.", "As a test of the program alone, VASP made r²SCAN+rVV10 single points on the same structures for 1099 steps of smaller fragments without spin. Its barriers differed from our DFT code's by a mean 0.004 eV (0.6% of their mean size), and by at most 0.03."], "outcome": "On the lowest proposed path DFT couldn't converge this step's saddle, so the barrier is only an estimate, which may be too high or too low. The top is no stationary point: DFT relaxed it with its reacting coordinates held where PET-MAD's path was highest, and with springs on any other bond within the adsorbate that was about to part. Its distances from the slab were held too, as a first relaxation slid away from that point or was otherwise unsound. ", "reaction_energy_eV": {"rev-vdW-DF2": 1.58, "r²SCAN+rVV10": 1.75, "optB88-vdW": 1.59, "RPBE": 1.48, "range": "0.27 eV, 17% of their mean size (0.17 eV without RPBE)", "signs": "agree"}, "in_rev-vdW-DF2": {"apart": {"AlI*": "Al to 4 Al and 1 Ti", "H*": "H to 2 Al and 1 Ti", "Al*": "Al to 5 Al", "HI*": "no bond to the slab"}, "at_the_top": {"bonds_to_the_slab_Å": {"Al1–Al(s)": [2.62, 2.64, 3.1], "Al1–Ti(s)": [2.72]}, "own_bonds_Å": {"I2–H3": 1.76}, "bader_charge_e": -0.37, "bader_charges_e": {"Al1": -0.11, "I2": -0.15, "H3": -0.11}, "work_function_eV": {"clean": 4.3, "with_it": 4.49}, "d_band_centre_of_the_bonded_atoms_when_clean_eV": 1.23, "largest_move_of_a_slab_atom_Å": 0.13, "wavenumbers_cm-1": "29i 19 22 42 183 201 273 405 1009", "structure_Å": "Al1 0.00 0.00 1.26; I2 -3.41 -0.23 2.99; H3 -3.57 0.86 1.61; Ti(s) -0.78 -0.01 -1.34; Al(s) 1.93 -0.01 -1.16; Al(s) 0.64 2.24 0.06; Al(s) 0.64 -2.26 0.06"}}, "run_times": ["a search for a fragment's poses with the learned potential PET-MAD (86 atoms): 108 s on 16 vCPUs (AMD EPYC).", "a search for a step's saddles with the learned potential PET-MAD (87 atoms): 3,142 s on 16 vCPUs (AMD EPYC).", "rev-vdW-DF2 search for a saddle and its ends in our DFT code, with the learned potential PET-MAD choosing the steps (87 atoms): 2,985 s on 16 vCPUs (AMD EPYC).", "rev-vdW-DF2 relaxation of a slab in our DFT code (84 atoms): 22 s on 16 vCPUs (AMD EPYC).", "rev-vdW-DF2 single point on a slab in our DFT code, with a search for lower electronic states, 3 runs (84 to 87 atoms): 16 to 228 s each on 16 vCPUs (AMD EPYC).", "r²SCAN+rVV10 single point on a slab in our DFT code, with a search for lower electronic states, 2 runs (84 to 87 atoms): 87 to 100 s each on 16 vCPUs (AMD EPYC).", "optB88-vdW single point on a slab in our DFT code, with a search for lower electronic states, 2 runs (84 to 87 atoms): 23 to 57 s each on 16 vCPUs (AMD EPYC).", "RPBE single point on a slab in our DFT code, with a search for lower electronic states, 2 runs (84 to 87 atoms): 21 to 32 s each on 16 vCPUs (AMD EPYC).", "rev-vdW-DF2 relaxation of a held top in our DFT code, with the learned potential PET-MAD choosing the steps (87 atoms): 142 s on 16 vCPUs (AMD EPYC).", "rev-vdW-DF2 force constants of an adsorbate by finite differences in our DFT code (87 atoms): 265 s on 16 vCPUs (Intel Xeon)."]}